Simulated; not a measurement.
{"compound": "Hf(C5H5)2(CH6B)Cl", "formula": "C11H16BClHf", "g_per_mol": 373.0, "ligands_with_charges_guessed_from_their_bond_lengths": {"C5H5": "c1cc[cH-]c1, bound by 5 C in the start", "CH6B": "[BH3-]C, bound by 1 B and 2 H in the start", "Cl": "[Cl-], bound by 1 Cl in the start"}, "crystal": "This packing is hypothetical. The start is the measured structure of Zr(C5H5)2(CH6B)Cl (at 150 K, Fu-Chen Liu et al., 2003, doi:10.1021/ic020597e; COD 4313242), with its Zr replaced by Hf. A real crystal of the compound, if there is one, may pack or join in another way, which would probably make it less volatile. As it's used here, it's in P2_1/c and is made of molecules, with 8 C11H16BClHf in a primitive cell.", "method": "Plane-wave PAW DFT in VASP 6.6.1, at 520 eV, without spin–orbit coupling. rev-vdW-DF2 relaxed the crystal, with its cell and in its starting symmetry unless a mode at Γ proved clearly unstable, and the free molecule. r²SCAN-D4, r²SCAN+rVV10 and, in all but the dearest crystals, PBE0-D4 are single points on those structures. The compound is taken to stay this crystal and to evaporate whole: melting, other crystal forms, the loss of a ligand and decomposition weren't calculated, so a value doesn't show that it can be sublimed. Each molecule is in a cube that keeps it over 9 Å from its images, with a dipole correction. The crystal's k-mesh is 2×2×2 for its energies, in a primitive cell of 12.9×13.1×13.8 Å, and repeats over at least 10.5 Å for its relaxation. PBE0's exact exchange is cut off at 7 Å in both phases. No larger or smaller molecule was tried in the vapour. Its vibrations weren't calculated, so it has no vapour pressure, and the crystal's stability is untested.", "known_errors": ["In a check against measurements, rev-vdW-DF2 met our marks for enthalpies and temperatures, but missed our mark for changes between like compounds. They're mostly halides, carbonyls, cyclopentadienyls and β-diketonates, with no amide or alkoxide. Some vibrations, single points and gases' shapes were redone after its first scores.", "On 69 measured crystals the enthalpy's mean error was 13% in rev-vdW-DF2, 13% in r²SCAN-D4, 19% in r²SCAN+rVV10 and 11% in PBE0-D4, with biases of +8%, +3%, +17% and +3%. Part of that is the measurements', as two of one compound differ by 13% on average, in the 39 that have several. In rev-vdW-DF2 the change between 92 like pairs was off by 14 kJ/mol (81% of its mean size), with the right sign in 40 of the 53 changes of 10 kJ/mol or more.", "On 29, the kelvins at which a measured pressure is reached were off by 8%, 12%, 8% and 12%, in that order of methods, and the pressures by a mean 1.0, 1.6, 1.0 and 1.7 powers of ten. For the 16 metal-organics, hypothetical packings included, log10 of the calculated pressure over the measured one averaged +1.2, +1.9, +0.1 and +2.4, and 9 M(acac)3's entropies of sublimation were 12 to 20% too high, which r²SCAN+rVV10's high enthalpies offset.", "Hypothetical packings were off by 24% in 25 enthalpies and 15% in 6 temperatures, in rev-vdW-DF2. The worst temperature, ZrBr4's, was off by -44%.", "A second DFT program, our DFT code, repeated 44 early crystals' static energies on the same structures. It differed by a mean 1.5% in r²SCAN+rVV10, but was always lower in rev-vdW-DF2: by 4 to 7% for compounds with carbon, and by up to 18% for halides.", "In small crystals, 680 eV (six tested) or finer grids (five) moved the static energies by 0.6% at most. Another 3 Å on the least vacuum and the mesh's least repeat (eleven) moved them by up to 0.3%, or 2% in SbI3. A larger cell for the vibrations moved six crystals' entropies by up to 1.6%, and their lowest optical modes by up to 7%, but in 39 whose first cell had forces of over 0.04 eV/Å it moved the entropy by up to 6%, and in 17 of those a low mode by 10 to 58%. ", "For a random 30 early molecules of over 35 atoms, a longer search of the gas's shapes, from another seed, gained at most 0.6 kJ/mol (0.3% of the static energy). "], "spin": {"net_unpaired_electrons": "0", "about": "No other spin of the crystal's own molecule was calculated."}, "sublimation": [{"change": "Hf(C5H5)2(CH6B)Cl, crystal → Hf(C5H5)2(CH6B)Cl, gas", "static_energy_kJ_per_mol": {"rev-vdW-DF2": 118.6, "r²SCAN-D4": 100.3, "r²SCAN+rVV10": 118.2, "PBE0-D4": 101.5, "range": "18.3 kJ/mol, 17% of their mean size"}, "enthalpy_at_298_K_kJ_per_mol_guessed_as_2RT_less": {"rev-vdW-DF2": 113.6, "r²SCAN-D4": 95.4, "r²SCAN+rVV10": 113.3, "PBE0-D4": 96.6, "range": "18.2 kJ/mol, 17% of their mean size"}}], "parts_of_the_first_static_energy_kJ_per_mol": {"parting_the_rigid_molecules_in_rev-vdW-DF2": 122.4, "their_relaxing_in_the_gas_in_rev-vdW-DF2": -3.8, "the_D4_term_of_r²SCAN-D4": 55.0, "the_D4_term_of_PBE0-D4": 93.3}, "in_rev-vdW-DF2": {"mean_bonds_Å": {"relaxed_crystal": {"Hf–Cl": 2.479, "Hf–C": 2.489, "Hf–B": 2.535}, "gas": {"Hf–Cl": 2.439, "Hf–C": 2.501, "Hf–B": 2.535}}, "crystal": {"density_g_per_cm3": 2.12, "short_contacts_between_molecules_Å": {"C···C": 3.07, "H···H": 1.98, "Cl···H": 2.66}, "space_group": "P2_1/c", "hall_symbol": "-P 2ybc", "cell_Å_and_degrees": [13.805, 13.085, 12.949, 90.0, 92.16, 90.0], "fractional_sites": "Hf 0.9387 0.7161 0.8918; Hf 0.4406 0.7974 0.7716; Cl 0.0811 0.7231 0.0151; Cl 0.4437 0.8938 0.6077; C 0.7480 0.5675 0.0331; C 0.8706 0.5631 0.8000; C 0.9168 0.6235 0.7257; C 0.9432 0.5273 0.8728; C 0.0184 0.6249 0.7518; C 0.0342 0.5636 0.8412; C 0.8437 0.8791 0.8827; C 0.8604 0.8459 0.7803; C 0.9342 0.9031 0.9315; C 0.9617 0.8539 0.7644; C 0.0071 0.8882 0.8576; C 0.2783 0.9615 0.9372; C 0.5910 0.8345 0.8790; C 0.6141 0.8510 0.7749; C 0.5693 0.7288 0.8914; C 0.6089 0.7548 0.7226; C 0.5835 0.6794 0.7952; C 0.3662 0.6317 0.8133; C 0.3761 0.6356 0.7037; C 0.2964 0.7055 0.8397; C 0.3105 0.7106 0.6634; C 0.2629 0.7556 0.7471; B 0.8030 0.6727 0.0113; B 0.3800 0.9378 0.8871; H 0.7575 0.5448 0.1152; H 0.7718 0.5018 0.9870; H 0.6690 0.5746 0.0178; H 0.7931 0.5478 0.8025; H 0.8812 0.6629 0.6606; H 0.9307 0.4774 0.9381; H 0.0738 0.6630 0.7081; H 0.1041 0.5494 0.8799; H 0.7740 0.8809 0.9185; H 0.8053 0.8207 0.7237; H 0.9464 0.9275 0.0112; H 0.9976 0.8354 0.6933; H 0.0844 0.9004 0.8716; H 0.7733 0.7478 0.0561; H 0.7973 0.6944 0.9147; H 0.8937 0.6655 0.0317; H 0.2853 0.9661 0.0223; H 0.2224 0.9032 0.9196; H 0.2490 0.0358 0.9102; H 0.5867 0.8927 0.9387; H 0.6321 0.9238 0.7399; H 0.5468 0.6921 0.9621; H 0.6231 0.7421 0.6414; H 0.5741 0.5980 0.7801; H 0.4052 0.5812 0.8674; H 0.4239 0.5883 0.6587; H 0.2715 0.7207 0.9169; H 0.3010 0.7323 0.5828; H 0.2098 0.8171 0.7412; H 0.4458 0.9967 0.9099; H 0.4088 0.8476 0.9132; H 0.3703 0.9335 0.7895"}, "gas": {"Hf(C5H5)2(CH6B)Cl": {"search": "The learned potential OrbMol-v2 relaxed 16 shaken starts, with any groups turned, and no other isomer tried. DFT relaxed the shape that it has in the crystal's start, and the potential's lowest. They ended within 0.3 kJ/mol. One ring was then turned halfway to its next atom and it was relaxed again, which gained under 0.3 kJ/mol, if anything.", "ligand_atoms_at_bonding_distance": "Hf has 1 B and 10 C and 1 Cl and 2 H", "dipole_D": 4.51, "structure_Å": "Hf -0.042 0.018 -0.028; Cl -1.285 -2.055 0.298; C -1.640 2.005 2.657; C -0.901 -0.499 -2.335; C -1.369 0.795 -2.013; C 0.518 -0.459 -2.383; C -0.238 1.659 -1.909; C 0.924 0.889 -2.145; C 1.437 0.738 1.885; C 2.229 0.741 0.706; C 1.039 -0.595 2.147; C 2.361 -0.611 0.267; C 1.627 -1.431 1.154; B -1.566 1.710 1.085; H -1.320 3.036 2.890; H -1.050 1.323 3.291; H -2.686 1.926 3.001; H -1.514 -1.387 -2.453; H -2.404 1.084 -1.855; H 1.173 -1.299 -2.603; H -0.271 2.720 -1.677; H 1.946 1.257 -2.147; H 1.151 1.614 2.460; H 2.682 1.616 0.247; H 0.388 -0.926 2.953; H 2.927 -0.950 -0.598; H 1.498 -2.506 1.073; H -2.274 2.394 0.375; H -1.821 0.494 0.819; H -0.377 1.876 0.618"}}}, "run_times": ["r²SCAN single point on a molecule, to choose its spin, in VASP (30 atoms): 46 s on 16 vCPUs (AMD EPYC).", "rev-vdW-DF2 relaxation of a crystal and its cell in VASP (240 atoms): 5,642 s on 32 vCPUs (Intel Xeon).", "single points on a crystal, up to r²SCAN+rVV10, in VASP (240 atoms): 1,274 s on 32 vCPUs (Intel Xeon).", "single points on a crystal, up to PBE0, in VASP (240 atoms): 26,625 s on 32 vCPUs (AMD EPYC).", "rev-vdW-DF2 single point on a molecule in its crystal's shape, in VASP, 2 runs (30 atoms): 68 to 88 s each on 16 vCPUs (AMD EPYC).", "a search of a molecule's shapes, with the learned potential OrbMol-v2 (30 atoms): 112 s on 8 vCPUs (AMD EPYC).", "rev-vdW-DF2 relaxation of a molecule in VASP, 3 runs (30 atoms): 1,147 to 1,767 s each on 16 vCPUs (AMD EPYC, Intel Xeon).", "single points on a molecule, up to r²SCAN+rVV10, in VASP (30 atoms): 240 s on 16 vCPUs (AMD EPYC).", "single points on a molecule, up to PBE0, in VASP (30 atoms): 207 s on 16 vCPUs (Intel Xeon)."]}